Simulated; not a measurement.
{"formula": "Cu2ZnSnS4", "space_group": "Pmn2_1", "property": "point defect", "of": {"defect": "Zn vacancy"}, "method": {"name": "r²SCAN supercell at one k-point, searched from several starting structures in PBEsol, corrected for its size, and set against HSE06's band edges", "program": "VASP 6.6.1, with our DFT code for the band edges and the permittivity, and pydefect 0.10.1 for the correction", "known_error": "This sort of defect wasn't checked systematically, but donors' levels deeper than 0.1 eV were 0.4 eV from measured ones on average, and anion vacancies' 0.6 eV; formation energies were 0.5 eV off for Schottky and Frenkel pairs, nearly all in halides, and a like calculation of neutral oxygen vacancies was 0.8 eV off."}, "notes": ["Charges from +2 to −2 were calculated, in a supercell of 64 atoms whose images lie 11.9 Å apart. There, at one mean-value k-point, away from Γ, VASP relaxed 21 defect structures with PBEsol, and then, with r²SCAN, the best at each charge that the defect held. A relaxation stops, often at its first step in the second functional, once it is predicted to gain under 4 meV more in the first or 8 meV in the second, and that gain is counted. One that runs out of steps may have up to 50 meV left. The size correction (after Kumagai and Oba) uses a static permittivity of 9.9 to 11.2 by axis, from our DFT code's perturbation theory with r²SCAN. That functional gives this crystal a direct gap of only 0.39 eV, so the permittivity is a rough one, from a coarse k-mesh that avoids the points of high symmetry.", "At a charge of 0 or above, the vacancy's holes can bond the anions around it in many ways. So further starting structures brought those anions together, or moved one towards the empty site. The most promising new structures, if any, were also relaxed in r²SCAN, and count where it finds them clearly lower. A still lower one isn't ruled out.", "The remaining notes are on the crystal's structure and ground state.", "A real form can lie above another if it is made at high pressure or temperature. DFT can also misrank two forms, as r²SCAN puts rutile above anatase, and hcp Co above bcc.", "r²SCAN puts Cu's and Ag's filled d levels too high, so such a compound's gap is typically 0.6 to 1.1 eV too narrow, and can close."], "caution": "Some of these results are doubtful; see the notes after them.", "values": {"host_band_gap_eV": 1.22, "stable_charges": [-1, -2], "further_charges_may_be_stable": true, "transition_levels": [{"charges": "-1/-2", "above_valence_band_eV": null, "below_conduction_band_eV": null}], "formation_energy_with_fermi_level_at_valence_band_top_eV": {"0": 2.18, "-1": null, "-2": 2.48}, "formation_energy_with_fermi_level_in_mid_gap_eV": 1.26, "growth_for_these_energies": {"favours_the_defect": "most", "chemical_potentials_from_elements_at_0_K_eV": {"Zn": -1.46}, "in_equilibrium_with": ["the phases into which the crystal would decompose, in its place", "solid SnS from the Materials Project", "solid ZnS from the Materials Project", "solid Sn₂S₃ from the Materials Project"]}, "opposite_growth": {"chemical_potentials_from_elements_at_0_K_eV": {"Zn": -1.13}, "in_equilibrium_with": ["the phases into which the crystal would decompose, in its place", "elemental Cu", "solid SnS from the Materials Project", "solid ZnS from the Materials Project", "solid Cu₃SnS₄ from Alexandria"], "adds_to_formation_energy_eV": 0.33}}, "structure": {"cell": {"a": 7.607, "b": 6.615, "c": 6.304}, "sites": [["Cu", "4b", 0.2508, 0.1683, 0], ["Zn", "2a", 0, 0.3341, 0.4953], ["Sn", "2a", 0, 0.664, 0.9957], ["S", "2a", 0, 0.3177, 0.867], ["S", "2a", 0, 0.671, 0.383], ["S", "4b", 0.2432, 0.1554, 0.3628]], "relaxed_in": "r²SCAN", "starting_structure": "a calculated one from the Materials Project"}, "ground_state": {"method": "r²SCAN", "program": "our DFT code", "energy_above_hull_meV_per_atom": 10, "magnetic_order": "none"}, "notes_on_the_results": {"notes": ["Aligned by the mean electrostatic potential, HSE06's valence-band top lies 0.68 eV below r²SCAN's, and its conduction-band bottom 0.13 eV above r²SCAN's, whose gap is 0.41 eV with the supercell's settings. These values leave out spin–orbit coupling, which hardly changes the ground state's gap. Unless it is said below, a deep level stays put while those edges move, so its depth changes by that edge's shift.", "The level (−1/−2) isn't settled: at a charge of −1, no state was found that holds its hole, but with a calculated band mass of 0.57 free-electron masses that would be bound too tightly for a hydrogen-like model. Whatever that state's energy, the charges 0 and −2 cross 0.15 eV above the valence-band top and 1.07 eV below the conduction-band bottom.", "At a charge of −2, its 4 nearest S (at first 2.35 Å away) move about 0.05 Å inwards. At a charge of 0, its 4 nearest S (at first 2.35 Å away) move by up to 0.6 Å inwards, and two S have formed a bond of 2.13 Å.", "These energies put the crystal 10 meV per atom above its competing phases of other formulas, which is within the functional's error, so it is taken as level with them, which narrows the chemical potentials' range or fixes them.", "These further numbers aren't settled. With a calculated band mass of 0.57 free-electron masses, a hydrogen-like model would bind the hole at a charge of −1 by roughly 0.28 eV, though it doesn't hold for so tight an orbit.", "With the Fermi level at the conduction-band bottom, Cu on Zn's site and a distant vacancy of Cu together cost 0.6 eV less, so there this vacancy may turn into such a pair. Whether a charge more positive than −1 is stable isn't known, since that turns on an energy that this method can't give.", "These numbers aren't settled, and are only for information. With the Fermi level at the valence-band top, the formation energy came out at 2.23 eV or less at a charge of −1. A bound isn't a run's energy, but that of the next charge with a weakly bound carrier added.", "The remaining notes are on the crystal's structure and ground state.", "Another structure of this formula, a measured one (COD 4328658) in space group I-4, lies 8 meV per atom below the crystal."]}, "run_times": {"this_property": ["Our DFT code, r²SCAN single point (16 atoms, 36 k-points): 27 s on 4 vCPUs (Intel Xeon).", "Our DFT code, HSE06 single point (16 atoms, 54 k-points): 2.9 min on 16 vCPUs (AMD EPYC).", "Our DFT code, r²SCAN single point with band energies (16 atoms, 64 k-points, bands at 4 k-points): 48 s on 4 vCPUs (Intel Xeon).", "Our DFT code, r²SCAN DFPT permittivity and Born charges with their ground state (16 atoms, 36 k-points): 5.3 min on 16 vCPUs (AMD EPYC).", "Our DFT code, r²SCAN DFPT Γ-point phonons with their ground state (16 atoms, 36 k-points): 75 min on 16 vCPUs (AMD EPYC).", "pydefect, finite-size charge corrections, 13 runs: 2 to 3 s each on 4 vCPUs (AMD EPYC), summing to 27 s.", "Its runs, timed or not, include those on the perfect crystal, and any on an element, but not those behind its hull of competing phases."]}}